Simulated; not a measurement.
{"material": "amorphous In₆₀Sn₄₀ oxide", "family": "amorphous oxide semiconductors", "design": {"base": "In", "second": "Sn", "second_percent": 40, "third": null, "third_percent": 0, "fourth": null, "fourth_percent": 0}, "nominal_atomic_percent": {"In": 22.22, "O": 62.96, "Sn": 14.81}, "method": "One cell of this glass, which learned potentials quenched from the melt and DFT then relaxed. One cell's values scatter about the glass's. Springs kept the hot anions from pairing. So fast a quench leaves more disorder than a real glass has, and the composition may really crystallise or unmix. VASP then calculated the cells in r²SCAN+rVV10 at one k-point, without spin. A cell counts as relaxed if no force is over 0.15 eV/Å. A learned potential proposes how the ions follow a strain or a field, and directions in which it slides are pinned. That can leave one cell's modulus a fifth too high. The moduli are Voigt's averages, an upper bound. Neighbours are counted within 1.32 times the cation's usual distance to its three nearest anions, and their means are over the cations. The mean bond length averages each kind of bond's median. The formation energy is from the elements' crystals and molecules, whose runs had their own cutoff and k-meshes, with no correction. The electrons' responses are plain r²SCAN's. ε∞ is from our DFT code, by perturbation theory on a 3×3×3 mesh, with the cells as VASP had relaxed them. The ions' part of κ is VASP's, with Born charges from a finite field at one k-point. The spectrum is VASP's, of independent electrons on a 3×3×3 mesh, with the empty bands raised by HSE06's shift. Tauc's line is fitted where α is 30,000 to 200,000 per cm, and no gap is given where it ends well below the cells' lowest transitions. The index is at 633 nm, from our DFT code's ε∞, with that spectrum's dispersion.", "check_against_measurements": {"summary": "Against measurements on dense films and bulk glasses of oxides and oxynitrides, this method's mean error, and its root-mean-square error in a change, were: density 1% low and 5% (45 cases); Young's modulus 18% low and 21% (29 cases); index 1% high and 3% (34 cases); dielectric constant κ 3% low and 37% (76 cases); Tauc gap 13% low and 23% (31 cases, and 1 with no value). Over amorphous materials of all sorts, they were 1% high and 2% for 50 bond lengths, and 1% high and 13% for 53 coordination numbers. No formation energy or thermal conductivity was compared. Those cases had ε∞ from VASP's finite field at one k-point, so the index and κ with our DFT code's ε∞ haven't been compared with measurements.", "properties": {"density": {"bar": "met", "least_change_taken_as_resolved": "12%"}, "Young's modulus": {"bar": "missed, with an error in a change of 21% (23% among films), against a bar of 11% and 64% for predicting no change", "least_change_taken_as_resolved": "26%"}, "refractive index": {"bar": "missed, with an error in a change of 4.1% among films, against a bar of 3.5% and 19% for predicting no change", "least_change_taken_as_resolved": "7%"}, "dielectric constant κ": {"bar": "missed, with an error in a change of 37% (45% among films), against a bar of 15% and 90% for predicting no change", "least_change_taken_as_resolved": "57%"}, "mean bond length": {"bar": "missed, with an error in a change of 2.7% among films, against a bar of 2% and 22% for predicting no change", "least_change_taken_as_resolved": "4%"}, "mean coordination number": {"bar": "missed, with an error in a change of 13% (15% among films), against a bar of 10% and 69% for predicting no change", "least_change_taken_as_resolved": "17%"}}}, "atoms_in_the_cell": {"In": 22, "O": 63, "Sn": 15}, "density_g_per_cm3": 6.683, "youngs_modulus_gpa": 103.501, "mean_coordination": 5.703, "mean_bond_length_angstrom": 2.122, "formation_energy_ev_per_atom": -1.757, "static_dielectric_constant": 17.474, "refractive_index": 2.173, "bulk_modulus_gpa": 96.146, "shear_modulus_gpa": 39.187, "electronic_dielectric_constant": 4.421, "hse06_gap_between_levels_at_gamma_ev": 2.038, "failures": [], "structure_from_the_learned_potential": {"cubic_cell_side_angstrom": 10.982, "positions_angstrom": {"In": [[5.643, 0.647, 0.637], [3.513, 10.707, 3.846], [1.448, 2.396, 5.829], [6.018, 6.566, 6.935], [9.172, 8.032, 7.138], [4.139, 2.972, 3.687], [0.205, 8.381, 9.665], [8.482, 2.264, 0.464], [2.964, 10.241, 9.663], [10.246, 4.931, 6.99], [4.97, 7.321, 2.118], [5.486, 3.866, 0.637], [7.614, 2.993, 7.87], [6.975, 4.68, 4.469], [0.562, 10.831, 1.382], [9.456, 10.158, 4.182], [6.682, 1.031, 3.499], [5.936, 8.691, 9.862], [1.777, 6.425, 1.608], [3.387, 8.44, 7.042], [10.547, 5.225, 10.242], [9.627, 6.739, 4.015]], "O": [[9.662, 4.057, 1.018], [8.864, 6.434, 10.84], [8.737, 4.879, 3.35], [6.531, 8.258, 0.84], [4.824, 8.89, 3.536], [0.445, 6.984, 3.157], [3.924, 8.242, 9.119], [6.157, 5.448, 2.158], [1.512, 0.861, 7.408], [4.766, 0.84, 2.623], [6.745, 2.244, 1.591], [8.472, 7.368, 2.422], [10.018, 9.78, 7.951], [10.599, 2.692, 7.22], [5.711, 2.194, 7.403], [10.52, 6.797, 8.353], [2.897, 3.29, 7.304], [10.033, 9.646, 2.255], [1.266, 4.385, 1.613], [3.039, 7.093, 3.084], [1.519, 1.774, 1.592], [2.506, 9.725, 5.544], [3.814, 3.481, 1.703], [3.979, 6.104, 7.652], [10.943, 8.734, 5.277], [1.674, 9.16, 8.142], [5.163, 2.187, 10.267], [9.304, 9.093, 10.474], [7.68, 10.9, 0.347], [2.86, 1.64, 4.562], [2.348, 7.093, 5.827], [4.162, 4.718, 4.829], [8.632, 1.133, 3.996], [8.438, 3.736, 5.99], [10.583, 0.633, 9.983], [7.41, 9.892, 3.13], [6.976, 10.15, 8.66], [1.404, 9.637, 10.886], [10.875, 2.877, 4.318], [4.233, 0.169, 8.095], [5.774, 10.869, 5.218], [8.215, 9.043, 5.527], [3.612, 4.248, 10.035], [5.419, 8.589, 6.574], [1.045, 4.581, 5.953], [9.126, 4.501, 8.763], [3.65, 6.609, 0.639], [6.108, 2.87, 4.307], [9.945, 1.409, 1.657], [7.479, 7.444, 8.266], [1.813, 9.863, 2.954], [6.545, 4.811, 7.927], [0.789, 3.544, 9.949], [9.208, 6.346, 5.926], [8.222, 1.791, 9.47], [6.51, 6.679, 4.926], [7.33, 4.322, 10.891], [4.624, 10.068, 10.882], [10.725, 0.432, 5.419], [5.78, 6.478, 9.985], [8.073, 1.051, 6.898], [2.489, 1.584, 9.828], [1.045, 6.63, 10.643]], "Sn": [[2.353, 3.144, 0.343], [8.125, 5.536, 1.53], [8.277, 9.147, 1.35], [3.82, 6.249, 9.703], [1.72, 8.191, 4.185], [6.391, 8.885, 4.722], [8.784, 10.792, 9.429], [0.579, 1.886, 8.861], [10.926, 2.997, 2.344], [9.378, 1.998, 5.574], [6.124, 0.228, 7.152], [2.895, 5.167, 6.221], [7.581, 5.751, 9.404], [4.07, 2.238, 8.567], [0.693, 10.139, 6.653]]}}, "structure_relaxed_by_dft": {"cubic_cell_side_angstrom": 10.971, "positions_angstrom": {"In": [[5.639, 0.656, 0.636], [3.506, 10.697, 3.842], [1.444, 2.396, 5.823], [6.001, 6.575, 6.931], [9.177, 8.026, 7.123], [4.134, 2.968, 3.678], [0.214, 8.361, 9.664], [8.477, 2.26, 0.462], [2.955, 10.23, 9.667], [10.219, 4.917, 6.976], [4.973, 7.312, 2.143], [5.463, 3.889, 0.613], [7.602, 2.989, 7.863], [6.955, 4.68, 4.464], [0.554, 10.82, 1.374], [9.455, 10.144, 4.169], [6.677, 1.04, 3.483], [5.926, 8.684, 9.861], [1.794, 6.423, 1.606], [3.386, 8.456, 7.043], [10.549, 5.228, 10.225], [9.62, 6.705, 4.004]], "O": [[9.656, 4.054, 1.012], [8.863, 6.432, 10.825], [8.724, 4.853, 3.34], [6.522, 8.233, 0.843], [4.816, 8.9, 3.528], [0.444, 6.97, 3.142], [3.911, 8.241, 9.118], [6.147, 5.437, 2.162], [1.521, 0.86, 7.407], [4.75, 0.848, 2.616], [6.737, 2.262, 1.587], [8.469, 7.348, 2.413], [9.999, 9.792, 7.934], [10.589, 2.687, 7.22], [5.706, 2.182, 7.401], [10.52, 6.782, 8.342], [2.885, 3.29, 7.306], [10.026, 9.626, 2.246], [1.259, 4.392, 1.606], [3.043, 7.081, 3.11], [1.514, 1.773, 1.592], [2.502, 9.726, 5.546], [3.808, 3.478, 1.7], [3.963, 6.092, 7.655], [10.924, 8.717, 5.29], [1.658, 9.146, 8.145], [5.16, 2.188, 10.247], [9.302, 9.075, 10.46], [7.677, 10.886, 0.341], [2.854, 1.639, 4.56], [2.343, 7.094, 5.834], [4.165, 4.709, 4.84], [8.621, 1.125, 4.0], [8.428, 3.725, 5.983], [10.583, 0.623, 9.992], [7.4, 9.882, 3.118], [6.967, 10.137, 8.656], [1.409, 9.601, 10.896], [10.864, 2.877, 4.316], [4.227, 0.151, 8.077], [5.766, 10.865, 5.204], [8.205, 9.056, 5.533], [3.601, 4.254, 10.034], [5.417, 8.6, 6.573], [1.036, 4.592, 5.944], [9.118, 4.494, 8.756], [3.676, 6.597, 0.66], [6.099, 2.866, 4.314], [9.931, 1.406, 1.668], [7.485, 7.44, 8.246], [1.794, 9.854, 2.961], [6.547, 4.812, 7.891], [0.791, 3.54, 9.933], [9.182, 6.335, 5.917], [8.24, 1.79, 9.451], [6.484, 6.691, 4.905], [7.316, 4.322, 10.864], [4.621, 10.067, 10.871], [10.727, 0.436, 5.411], [5.76, 6.467, 9.943], [8.068, 1.031, 6.894], [2.487, 1.571, 9.829], [1.115, 6.602, 10.589]], "Sn": [[2.347, 3.142, 0.344], [8.11, 5.523, 1.519], [8.27, 9.127, 1.344], [3.783, 6.257, 9.704], [1.714, 8.18, 4.186], [6.387, 8.883, 4.714], [8.779, 10.775, 9.416], [0.577, 1.878, 8.857], [10.911, 2.998, 2.344], [9.365, 1.986, 5.576], [6.121, 0.214, 7.139], [2.889, 5.171, 6.218], [7.576, 5.751, 9.382], [4.059, 2.218, 8.55], [0.695, 10.133, 6.651]]}}, "run_times": ["r²SCAN response to a field in our DFT code, 4 runs (97 to 100 atoms): 28 s each on one H100."]}